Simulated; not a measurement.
{"what": "The least recoil energy that knocks Zn off a surface, as in sputtering and in the ion step of plasma atomic layer etching", "surface": "a rearranged form of amorphous InGaZnO₄ with OH", "kick": "It's given to the Zn atom, along the outward normal.", "series": "Other records change the material, its ending, the modifier, its coverage, the kicked atoms or the angle.", "method": "Born–Oppenheimer molecular dynamics in plane-wave PAW DFT, with r²SCAN in VASP, a cutoff of 400 eV and no dipole correction. It has Γ alone, Gaussian smearing of 0.08 eV, whose free energy it follows, and the PAW files Ga_d, H, In_d, O and Zn.", "search": "The kicked atoms are given one common velocity, and the rest start still, at 0 K. Velocity Verlet moves them on VASP's forces, with no thermostat and a time step that keeps each move under about 0.1 Å. As bonds stretch, the electrons are solved again from spin-polarised starts, and a lower state is taken. A trial near the threshold then goes back to about where that state became the lower. The energy that it still gains is added to the outward motion of the kicked atoms and their ligands. A trial ends once the leading atom has turned back, or has come clear, with whatever it carries, by 2.5 Å more than the covalent radii's sum and at least 4 Å, or by 0.8 Å less once it's over the whole slab and pulled by under 0.2 eV/Å. One that does neither in 1.6 ps or 700 steps, or that nears the slab's next image, counts as not leaving. One that is clear counts as leaving if it has energy to spare. That is its kinetic energy along the normal, less the binding that remains and the numerical drift of the total energy, of which a hot molecule, or one with atoms that weren't kicked, is charged only its rise's share. The binding comes from the slab and the fragment calculated apart, each neutral and as it stands. Kicks are tried until one that takes it off and one that doesn't lie within 6%. That assumes that a stronger kick never does less, which can fail where the atom runs into others or can take them with it. Where that seemed likely, a weaker kick was tried too.", "limits": "This is one site and one direction, and counts only the first flight. What leaves is taken to be neutral, and the electrons stay in their lowest state that was found. Their total spin is free to change, which a real flight may be too quick for, and would then cost more. There are no vibrations, which would spread the threshold, and no spin–orbit coupling, which would lower it for a heavy open-shell atom. It isn't the ion energy at which sputtering begins, since an ion passes on only part of its energy, and that has to be turned outwards.", "check_against_measurements": "Three thresholds in r²SCAN were checked against electron-beam damage. A threshold's largest part is the energy to free an atom, which was checked by 24 elements' cohesive energies, without zero-point or spin–orbit terms. In r²SCAN those are a mean of 0.36 eV (6%) off, and the differences between elements 0.51 eV (25%), of which 94% have the right sign. The three thresholds meet the marks that were set beforehand, and those differences miss theirs, of 20%. Neither check has a surface of this sort, so it's unchecked.", "slab": "Ga₁₂In₁₂Zn₁₂H₁₄O₅₅, over 116 Å². The slab was cut from a glass that the learned potential PET-MAD-S 1.6 quenched from the melt, and that r²SCAN+rVV10 relaxed to zero stress. Its lower part is held, and carries three split water molecules. That potential placed the water, and annealed the slab, and r²SCAN+rVV10 then chose among several forms. This is one patch of 1.2 nm² of one glass, whose sites differ from each other and from other patches'. All that, and any count in its name, describes the surface as it was first made. A further search with nothing added, on learned potentials and then in DFT, found a rearranged form, which is the start here. Its energy against the first, in eV a cell, is -0.44 in r²SCAN+rVV10, -0.20 in RPBE and -0.43 in rev-vdW-DF2. Back bonds broken: 3 Ga–O, 2 In–O and 1 Zn–O. New ones: 2 In–O, 1 Ga–O and 1 Zn–O. A real surface needn't have this form. Its lattice is r²SCAN+rVV10's, from our DFT code. Its free atoms were relaxed in r²SCAN in VASP, to a largest force of 0.02 eV/Å.", "threshold_in_r²SCAN": {"eV": 14.6, "between_eV": [14.21, 14.99], "found": "as the middle of those two kicks, to within 2.7%", "the_Zn_leaves_just_above_it_as": "ZnO(OH)"}, "the_kicked_atoms": {"about": "In r²SCAN, before the kick. Bonds are judged by distance, up to 1.25 times the covalent radii's sum, but none is counted between a compound's cations, and only one for an H on a non-metal. Bader's charges scatter by about 0.1 e between like atoms.", "kicked_mass_Da": 65.4, "depth_of_the_Zn_under_the_highest_atom_Å": 1.66, "bonds_to_the_rest_Å": {"Zn–O": [1.92, 1.94, 1.96, 2.06]}, "in_the_way": "Going straight, a kicked Zn would pass 1.66 Å from O 88. They're 1.96 Å apart at rest, and their covalent radii sum to 1.88. That atom is carried off too.", "Bader_charges_e": {"the_kicked_Zn": 1.31, "mean_of_the_atoms_that_hold_it": {"O": -1.28}}, "the_slab's_gap_on_these_k_points_eV": 1.93}, "frozen_removal_energy": {"about": "The energy to take the kicked atoms far away with every atom frozen, theirs and the slab's, as single points on the r²SCAN structure. The slab and the free atoms are each neutral, and each the lowest that a few starting spins led to. The other methods start from r²SCAN's electronic states, and only rVV10 has long-range dispersion. Nothing relaxes, so it's more than a desorption energy.", "eV": {"r²SCAN": 8.35, "r²SCAN+rVV10": 8.55, "PBEsol": 8.04, "RPBE": 6.5, "HSE06": 8.38}, "the_methods": "agree that it costs energy", "spread_eV": 2.06, "spread_%_of_r²SCAN's": 24.7, "moments_in_r²SCAN_μB": {"free Zn": 0, "the slab that is left": 2.0}}, "trials_in_r²SCAN": [{"kick_eV": 11.99, "outcome": "the Zn turned back", "after_fs": 278, "steps_calculated": 193, "highest_rise_Å": 4.82, "drift_of_the_total_energy_%_of_the_kick": 4.8}, {"kick_eV": 14.21, "outcome": "the Zn turned back", "after_fs": 275, "steps_calculated": 195, "highest_rise_Å": 5.17, "gained_by_changes_of_spin_state_eV": 0.01, "drift_of_the_total_energy_%_of_the_kick": 4.4}, {"kick_eV": 14.99, "outcome": "ZnO(OH) leaves", "after_fs": 170, "steps_calculated": 123, "highest_rise_Å": 5.14, "kinetic_energy_along_the_normal_eV": 1.47, "binding_that_remains_eV": 0.24, "spare_eV": 1.21, "gained_by_changes_of_spin_state_eV": 0.01, "drift_of_the_total_energy_%_of_the_kick": 0.4}], "the_slowest_flight_that_left": {"about": "In r²SCAN, after the kick of 14.99 eV. The rise, the kinetic energy and the pull are along the normal, for the centre of mass of the kicked atoms with any ligands that hung on them, less any that have broken away. Their moment is that within the PAW spheres, which hold only part of it.", "columns": ["fs", "rise_Å", "kinetic_energy_eV", "the_cell's_potential_energy_eV", "pull_back_eV_per_Å", "moment_μB"], "rows": [[8.13, 0.54, 14.09, 0.88, 2.91, 0.0], [16.71, 1.07, 12.44, 2.02, 3.14, 0.0], [24.19, 1.51, 10.94, 3.1, 3.57, 0.0], [33.19, 2.0, 9.06, 4.62, 4.04, 0.0], [43.69, 2.51, 6.89, 6.25, 4.36, 0.0], [55.69, 3.01, 4.86, 7.48, 3.77, 0.16], [70.69, 3.51, 3.0, 8.06, 3.49, 0.17], [90.19, 4.02, 2.1, 9.31, -1.29, 0.08], [111.19, 4.52, 1.26, 9.25, 3.83, 0.02], [154.89, 5.0, 0.3, 8.59, -0.42, 0.01]], "hardest_pull_eV_per_Å": 4.58, "at_a_rise_of_Å": 2.58, "as_ZnO(OH)_comes_clear": {"angle_from_the_normal_deg": 29, "kinetic_energy_of_its_sideways_motion_eV": 0.45, "kinetic_energy_of_its_rotation_and_vibration_eV": 2.27, "kinetic_energy_of_the_slab_eV": 1.89, "largest_move_of_an_atom_of_the_slab_Å": 2.17}}, "least_energy_of_a_particle_that_could_give_the_kick": {"about": "By the kinematics of one elastic head-on collision, from the r²SCAN threshold. They hold only for one direct hit from behind the atom, as by an electron that has crossed a thin foil, and aren't thresholds for a plasma's ions.", "an_ion_eV": {"He": 67.1, "Ne": 20.3, "Ar": 15.5, "Kr": 14.8, "Xe": 16.4}, "an_electron_keV": 329.0}, "tests_of_the_method": {"The frozen removal energy in r²SCAN on a shifted 2×2 mesh": {"eV": 8.36, "difference_eV": 0.01, "difference_%": 0.1}}, "structure": {"about": "In Å, with atoms counted from 0.", "cell": [[10.829, 0.0, 0.0], [0.318, 10.751, 0.0], [0.0, 0.0, 25.9]], "symbols": ["O", "O", "Zn", "Zn", "O", "In", "In", "O", "O", "O", "Zn", "O", "O", "In", "Ga", "Ga", "O", "O", "O", "O", "O", "Zn", "O", "In", "In", "O", "O", "O", "O", "In", "O", "In", "Zn", "O", "Ga", "Zn", "In", "O", "Zn", "O", "O", "H", "H", "O", "H", "H", "O", "H", "H", "In", "O", "O", "O", "O", "Ga", "O", "O", "Zn", "O", "O", "Ga", "O", "O", "O", "Ga", "Ga", "In", "Zn", "Zn", "In", "In", "Ga", "O", "O", "O", "Ga", "O", "O", "Zn", "Zn", "O", "O", "O", "O", "Ga", "Ga", "Ga", "O", "O", "O", "H", "O", "H", "O", "H", "O", "O", "O", "H", "H", "H", "O", "O", "H", "H"], "positions": [[8.868, 9.608, 3.05], [4.489, 2.702, 5.114], [3.717, 7.121, 3.902], [6.086, 3.032, 4.03], [6.423, 4.947, 3.963], [3.377, 4.463, 5.578], [2.622, 1.39, 5.402], [1.716, 3.176, 5.243], [3.888, 10.652, 4.162], [0.259, 7.92, 5.051], [0.766, 6.134, 4.088], [2.601, 5.678, 4.016], [10.501, 5.272, 5.447], [7.698, 0.346, 4.124], [4.83, 9.322, 5.173], [9.493, 8.29, 4.071], [5.386, 7.717, 4.442], [3.435, 8.628, 6.243], [8.09, 4.944, 6.619], [6.345, 10.305, 5.376], [8.415, 7.617, 5.45], [1.709, 9.127, 5.236], [9.246, 10.39, 5.787], [6.727, 6.307, 5.645], [10.23, 7.105, 6.838], [7.258, 2.042, 5.269], [2.184, 5.177, 7.183], [3.678, 0.929, 7.12], [9.913, 2.411, 6.734], [0.573, 3.853, 6.89], [4.987, 5.459, 6.582], [7.68, 9.351, 6.783], [4.381, 7.154, 7.381], [0.994, 0.127, 5.881], [10.218, 0.599, 6.681], [8.079, 2.971, 6.749], [5.629, 1.426, 6.6], [6.286, 7.765, 7.385], [2.419, 8.978, 7.968], [6.467, 2.804, 7.964], [10.09, 6.826, 2.95], [9.985, 6.903, 2.0], [9.552, 5.044, 5.396], [6.706, 1.677, 2.732], [6.159, 1.301, 2.038], [6.772, 5.285, 3.134], [2.513, 8.651, 3.381], [1.832, 8.44, 2.737], [3.297, 10.146, 3.561], [2.425, 5.419, 9.259], [0.553, 8.55, 7.806], [3.313, 7.399, 8.917], [10.417, 5.455, 8.233], [7.191, 5.736, 9.261], [10.279, 9.298, 9.115], [8.764, 8.286, 8.464], [6.599, 0.105, 8.017], [5.85, 4.64, 8.2], [2.86, 10.203, 9.408], [1.435, 2.176, 8.141], [2.867, 1.166, 8.752], [9.821, 0.312, 8.523], [3.538, 1.926, 10.292], [8.796, 3.019, 9.345], [8.824, 4.899, 8.959], [7.089, 7.561, 9.071], [7.331, 1.418, 9.422], [4.123, 8.656, 10.213], [9.445, 0.598, 12.021], [1.966, 2.465, 11.813], [10.669, 2.162, 9.433], [4.701, 3.299, 10.704], [8.26, 8.071, 11.881], [0.333, 1.186, 11.181], [10.267, 6.476, 12.799], [7.826, 3.718, 11.718], [7.907, 0.057, 10.924], [1.048, 3.897, 10.366], [10.247, 8.362, 12.334], [1.796, 10.187, 11.221], [6.45, 2.773, 10.915], [6.061, 8.579, 10.207], [9.217, 5.021, 10.933], [11.01, 9.125, 10.753], [8.455, 6.3, 12.262], [7.086, 9.451, 11.515], [0.239, 5.175, 11.623], [7.224, 5.091, 12.754], [9.815, -0.738, 13.386], [3.761, 3.611, 12.331], [3.694, 4.536, 12.601], [1.757, 6.204, 11.124], [2.026, 7.105, 11.421], [8.922, 2.467, 12.556], [9.743, 2.909, 12.854], [13.794, 8.586, 11.769], [0.592, 3.797, 12.971], [2.394, 0.601, 12.709], [3.344, 0.401, 12.735], [14.291, 8.76, 12.581], [0.716, 4.147, 13.863], [4.37, 4.637, 9.517], [5.787, 10.017, 12.669], [6.107, 10.72, 13.249], [-0.306, -0.507, 13.999]], "held_atoms": [0, 1, 2, 3, 4, 5, 6, 7, 8, 9, 10, 11, 12, 13, 14, 15, 16, 17, 18, 19, 20, 21, 22, 23, 24, 25, 26, 27, 28, 29, 30, 31, 32, 33, 34, 35, 36, 37, 38, 39, 40, 41, 42, 43, 44, 45, 46, 47, 48], "kicked_atoms": [78], "direction_of_the_kick": [0, 0, 1], "moves_of_over_0.2_Å_by_the_end_of_the_trial_at_14.99_eV": {"O 63": [0.01, 0.33, 0.44], "Ga 64": [-0.11, 0.04, -0.33], "Zn 68": [0.06, -0.44, -0.47], "O 72": [-0.39, 0.25, 1.0], "O 74": [-1.63, -0.23, 4.12], "O 76": [-0.2, -0.18, -0.09], "Zn 78": [-0.62, -0.72, 5.14], "O 82": [0.96, 1.37, 1.38], "O 83": [-0.27, 0.27, 0.2], "Ga 84": [0.09, 0.38, 0.82], "Ga 85": [-0.12, -0.02, 0.27], "Ga 86": [0.24, 0.06, -0.1], "O 87": [0.53, -0.05, 0.18], "O 88": [0.29, -1.66, 5.5], "O 91": [0.41, -0.14, 0.15], "H 92": [0.28, -0.08, 0.1], "O 93": [-0.16, -0.33, -0.03], "H 94": [-0.2, -0.47, 0.16], "O 96": [0.38, 0.06, -0.06], "H 98": [0.13, -0.11, -0.27], "H 100": [0.15, -0.15, 0.0], "O 102": [-0.36, 0.3, -0.36], "H 103": [-0.66, -0.26, 0.01], "H 104": [-0.28, -2.67, 5.46]}}, "run_times": ["r²SCAN relaxation in VASP (105 atoms): 1,172 s on 32 vCPUs (AMD EPYC).", "single point in VASP (r²SCAN), 5 runs (101 to 105 atoms): 103 to 1,546 s each on 32 vCPUs (AMD EPYC, Intel Xeon).", "single points of a free atom or molecule in VASP, in several spin states (r²SCAN), 2 runs (1 to 4 atoms): 25 to 109 s each on 16 vCPUs (AMD EPYC).", "a leg of a r²SCAN trajectory in VASP, 12 runs (105 atoms): 294 to 5,668 s each on 32 vCPUs (AMD EPYC, Intel Xeon).", "single points in VASP (r²SCAN, r²SCAN+rVV10, PBEsol, RPBE), 2 runs (104 to 105 atoms): 203 to 1,430 s each on 32 vCPUs (AMD EPYC).", "single points of a free atom or molecule in VASP, in several spin states (r²SCAN, r²SCAN+rVV10, PBEsol, RPBE) (1 atoms): 69 s on 16 vCPUs (AMD EPYC).", "r²SCAN single point in VASP, with Bader's charges by critic2 (105 atoms): 168 s on 32 vCPUs (AMD EPYC).", "single points in VASP (r²SCAN, HSE06), 2 runs (104 to 105 atoms): 956 to 3,157 s each on 32 vCPUs (AMD EPYC).", "single points of a free atom or molecule in VASP, in several spin states (r²SCAN, HSE06) (1 atoms): 53 s on 16 vCPUs (AMD EPYC)."]}